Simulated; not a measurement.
{"formula": "PdPtBi4", "space_group": "P2_1/c", "property": "optical response and colour of a metal", "method": {"name": "r²SCAN+rVV10", "program": "dft", "known_error": "In our tests on 21 metals, its reflectance near 633 nm missed the measured one by 4 percentage points in the median, but by 19 to 28 in copper, TiN and AuAl₂, and in an earlier test by 38 in VN."}, "notes": ["The spectrum is that of independent particles, without local fields or spin–orbit coupling. The free electrons' damping isn't calculated, but taken as 0.1 eV. The transitions between bands are smeared by 0.1 eV, and their lifetimes, which would smooth peaks and dips, are left out.", "A reflectance is a flat surface's at normal incidence, and the colour is that of its mirror reflection in daylight. They and ε are means over polarisations. The film is free-standing and has that mean ε, and the sunlight is AM1.5G. The sphere is far smaller than the wavelength, and a value for a range is a mean over photon energy.", "The lowest plasmon is taken as the first energy at which ε₁ rises through zero with an ε₂ under 2, or under 5 if that zero is sharp. The strongest peak of energy loss can lie far higher. Over 8 eV ε₁ often grazes zero, so the plasmon can be many eV wide, and another zero could have counted. Its energy hasn't been tested against measurement."], "values": {"unscreened_plasma_energy_of_free_electrons_eV": 3.52, "least_unscreened_plasma_energy_over_polarisations_eV": 3.46, "polarisation_of_plasmon_and_onset": "none, as they are those of the mean ε", "lowest_plasmon_eV": 14.3, "interband_onset_eV": null, "reflectance_percent": {"450 nm": 67, "550 nm": 66, "633 nm": 66, "650 nm": 66}, "permittivity_at_633_nm": {"ε1": -8.6, "ε2": 33}, "interband_ε2": {"0.5 eV": 77, "0.75 eV": 55, "1 eV": 62, "1.25 eV": 52, "1.5 eV": 41, "2 eV": 32, "3 eV": 13, "5 eV": 5.7}, "plasmonic_quality_−ε1/ε2_at_633_nm": 0.27, "colour_CIELAB": {"L*": 85, "a*": 0, "b*": 0, "C*": 0}, "sunlight_absorbed_by_an_opaque_piece_percent": 33, "daylight_through_a_10_nm_film_percent": 14, "width_of_hyperbolic_range_eV": 0.0, "absorption_of_a_small_sphere_in_water_um2_per_um3": {"400 to 700 nm": 12, "700 to 1350 nm": 3.1}, "mean_interband_ε2_from_800_to_2500_nm": 56}, "structure": {"cell": {"a": 6.739, "b": 6.737, "c": 6.735, "beta": 90.58}, "sites": [["Pd", "2a", 0, 0, 0], ["Pt", "2d", 0.5, 0, 0.5], ["Bi", "4e", 0.1301, 0.1315, 0.3717], ["Bi", "4e", 0.3696, 0.6289, 0.3686]], "relaxed_in": "r²SCAN+rVV10", "starting_structure": "a calculated one from the Alexandria database"}, "ground_state": {"method": "r²SCAN+rVV10", "program": "dft", "energy_above_hull_meV_per_atom": 15, "magnetic_order": "none"}, "notes_on_the_results": {"notes": ["The free electrons' plasma energy is 3.52 eV (3.6 along c, 3.5 along b and 3.5 along a). The mean ε₁ first rises through zero at 0.64 eV, but with an ε₂ of 65 that is too damped to count as a plasmon. The lowest zero that is sharp, or has little loss, is the plasmon at 14.30 eV.", "The mean ε₂ of the transitions between bands is already over 1 at 0.3 eV, the lowest energy that is looked at, so no onset is given. A clear window, in which it stays under 1 just above the plasmon, is looked for only where the plasmon lies under 5 eV.", "At 633 nm, depending on the polarisation, the reflectance runs from 64 to 68%, a contrast of 5 points by the unrounded values.", "The absorption of a small sphere of it in water has no strong, clear peak between 0.5 and 5 eV, but rises to 95 μm² per μm³ by 5 eV. The sphere's plasmon needs ε₁ near −3.5 and a small ε₂.", "From 0.60 eV to 0.68 eV, ε₁ is negative for one polarisation and positive for another. But to count as hyperbolic it has to be larger in size than ε₂ in both, and no such range is 0.05 eV wide. Within that stretch it comes nearest at 0.65 eV, where ε is −3.0 + 61i at 8° from c and 3.6 + 68i nearly perpendicular to the bc plane."]}, "run_times": {"this_property": ["r²SCAN+rVV10 single point with independent-particle optics (12 atoms, 200 k-points, 100-point k-mesh for the optics, 203 bands, k·p interpolation between the k-points): 80 s on 16 vCPUs (AMD EPYC)."]}}